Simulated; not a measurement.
{"formula": "Sc4CoCu2Al", "space_group": "R-3m", "property": "magnetic ground state among collinear orders", "method": {"name": "r²SCAN", "program": "dft", "known_error": "On metals of V to Ni other than oxides and halides in our tests, it told rightly whether a magnet has a net moment or is an antiferromagnet in 82 of 96, made strong magnets' net moments 14% too large on average, and gave moments to 13 of 22 that have no magnetic order. Its competing phases and elements may have used any of our builds. Put on one zero, their energies agreed within 0.13 meV per atom in nine of ten, but about one magnetic run in fifty ended in another state."}, "notes": ["The moments are spins alone, and a site's is that within a sphere whose radius is about 0.4 of its atom's shortest bond.", "A label such as Sc1 counts that element's sites, in the structure's order.", "The polarisation is averaged over about 0.1 eV, and is negative since it favours the spin of the negative moments.", "Moments that are too large can reverse the polarisation's sign, as they do in iron.", "r²SCAN puts the magnetic metals Cr, Fe and Co too low in energy beside many of their compounds, so one that has been made can seem unstable, most of all where that element is among its competing phases.", "In our tests r²SCAN made most magnetic metals' net moments too large, a few by over half. A weak moment can be several times too large, and even a large one may not be real."], "caution": "Some of these results are doubtful; see the notes after them.", "structure": {"cell": {"a": 4.602, "c": 22.56}, "sites": [["Sc", "6c", 0, 0, 0.1172], ["Sc", "6c", 0, 0, 0.3689], ["Co", "3a", 0, 0, 0], ["Cu", "6c", 0, 0, 0.2434], ["Al", "3b", 0, 0, 0.5]], "relaxed_in": "r²SCAN", "starting_structure": "a calculated one from the Alexandria database"}, "values": {"magnetic_order": "ferrimagnetic", "kind_of_order_is_decided_in_this_method": true, "net_moment_μB_per_formula_unit": 0.01, "magnetisation_T": 0.001, "site_moments_μB": {"Sc1": -0.09, "Sc2": -0.19, "Co": 1.21, "Cu": -0.03}, "spin_polarisation_at_fermi_level_percent": -14, "list_of_orders": [{"order": "parallel spins on Co", "energy_meV_per_magnetic_atom": 0}, {"order": "spins opposed in none of the Co–Co pairs at 4.60 Å and half at 7.98 Å", "energy_meV_per_magnetic_atom": 4.9}, {"order": "spins opposed in none of the Co–Co pairs at 4.60 Å and all at 7.98 Å", "energy_meV_per_magnetic_atom": 18.6}, {"order": "spins opposed in 2/3 of the Co–Co pairs at 4.60 Å and 1/3 at 7.98 Å", "energy_meV_per_magnetic_atom": 26}]}, "ground_state": {"method": "r²SCAN", "program": "dft", "energy_above_hull_meV_per_atom": 38}, "notes_on_the_results": {"notes": ["By their coarse meshes of k-points, the list's energies can be several meV off.", "The sites' moments are largely cancelled by an opposed spin that is spread over the other atoms and between them.", "This is the lowest state found from six collinear starts. The list's distances and energies, per Co, are from rougher runs with fewer k-points, on the structure relaxed from parallel spins. With the full k-points, and relaxed only where that promised a gain, the best other state of short period whose large spins aren't parallel (spins opposed in none of the pairs at 4.60 Å and all at 7.98 Å) lies 17.5 meV per Co higher. An order that turns over less often, as with two layers up and two down, or unevenly, as with one spin in four, lies closer to parallel spins, at +8.7 meV per Co with the full k-points, but isn't counted as the best other state. The list leaves out further states, from +29 up."]}}